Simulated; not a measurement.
{"formula": "CeSmN2", "space_group": "R-3m", "property": "optical response and colour of a metal", "method": {"name": "r²SCAN", "program": "our DFT code", "known_error": "In our tests on 21 metals, its reflectance near 633 nm missed the measured one by 4 percentage points in the median, but by 19 to 28 in copper, TiN and AuAl₂, and in an earlier test by 38 in VN."}, "notes": ["The spectrum is that of independent particles, without local fields or spin–orbit coupling. The free electrons' damping isn't calculated, but taken as 0.1 eV. The transitions between bands are smeared by 0.1 eV, and their lifetimes, which would smooth peaks and dips, are left out.", "A reflectance is a flat surface's at normal incidence, and the colour is that of its mirror reflection in daylight. They and ε are means over polarisations. The film is free-standing and has that mean ε, and the sunlight is AM1.5G. The sphere is far smaller than the wavelength, and a value for a range is a mean over photon energy. The dip is the lowest clear local minimum from 390 to 750 nm, and its place is only rough.", "The lowest plasmon is taken as the first energy at which ε₁ rises through zero with an ε₂ under 2, or under 5 if that zero is sharp. The strongest peak of energy loss can lie far higher. Over 8 eV ε₁ often grazes zero, so the plasmon can be many eV wide, and another zero could have counted. Its energy hasn't been tested against measurement.", "The remaining notes are on the crystal's structure and ground state.", "Sm is calculated as trivalent, with its 4f electrons held in the core, so their moment and levels are left out. Its PAW file is pslibrary's, regenerated with an added f projector that was set by agreement with VASP.", "r²SCAN leaves the 4f electron of trivalent Ce at the Fermi level, which can make an insulator a metal. A partly filled 4f shell has several states in r²SCAN, and a calculation can end in one that is up to 0.1 eV per atom above the lowest.", "r²SCAN can give a metal moments that are too large, or that the real one lacks, and can choose the wrong order."], "caution": "The crystal's structure or ground state is in some doubt; see the notes after the results.", "structure": {"cell": {"a": 3.577, "c": 17.537}, "sites": [["Ce", "3a", 0, 0, 0], ["Sm", "3b", 0, 0, 0.5], ["N", "6c", 0, 0, 0.2516]], "relaxed_in": "r²SCAN", "starting_structure": "a calculated one from the Alexandria database"}, "values": {"unscreened_plasma_energy_of_free_electrons_eV": 2.35, "least_unscreened_plasma_energy_over_polarisations_eV": 1.98, "polarisation_of_plasmon_and_onset": "across c", "lowest_plasmon_eV": 12.8, "interband_onset_eV": null, "reflectance_percent": {"450 nm": 24, "550 nm": 24, "633 nm": 33, "650 nm": 32}, "permittivity_at_633_nm": {"ε1": 5.2, "ε2": 8.4}, "dip_in_reflectance": {"wavelength_nm": 500, "reflectance_percent": 22}, "interband_ε2": {"0.5 eV": 44, "0.75 eV": 11, "1 eV": 4.8, "1.25 eV": 4.8, "1.5 eV": 4.7, "2 eV": 8.3, "3 eV": 5.2, "5 eV": 3.5}, "colour_CIELAB": {"L*": 58, "a*": 9, "b*": 4, "C*": 10}, "sunlight_absorbed_by_an_opaque_piece_percent": 66, "daylight_through_a_10_nm_film_percent": 57, "width_of_hyperbolic_range_eV": 0.0, "absorption_of_a_small_sphere_in_water_um2_per_um3": {"400 to 700 nm": 14, "700 to 1350 nm": 13}, "mean_interband_ε2_from_800_to_2500_nm": 10}, "ground_state": {"method": "r²SCAN", "program": "our DFT code", "energy_above_hull_meV_per_atom": 0, "magnetic_order_without_the_4f_moments_of_Sm": "antiferromagnetic", "kind_of_order_is_decided_in_this_method": false}, "notes_on_the_results": {"notes": ["The free electrons' plasma energy is 2.35 eV (2.5 across c and 2.0 along c). The plasmon is given for light polarised across c, where the crystal conducts best. That polarisation's ε₁ first rises through zero at 1.16 eV, but with an ε₂ of 5.4 that is too damped to count as a plasmon. The lowest zero that is sharp, or has little loss, is the plasmon at 12.80 eV. By axis, the lowest plasmons are: none under 8 eV (a zero at 1.16 eV is too damped) across c and 1.13 eV along c.", "Up to 8 eV, the mean ε₂ of the transitions between bands has local peaks of 8.3 at 2.0 eV and 7.0 at 4.1 eV. For light polarised across c, the ε₂ of the transitions between bands is already over 1 at 0.3 eV, the lowest energy that is looked at, so no onset is given. A clear window, in which it stays under 1 just above the plasmon, is looked for only where the plasmon lies under 5 eV.", "At 633 nm, depending on the polarisation, it reflects 34% across c and 30% along c, a contrast of 4 points.", "Between 0.5 and 5 eV, a small sphere of it in water absorbs with its most prominent peak at 4.64 eV, where its cross-section for each volume is 47 μm² per μm³ and ε is 1.4 + 4.9i for the polarisation that absorbs most. The sphere's plasmon needs ε₁ near −3.5 and a small ε₂.", "These are the figures of the magnetic order that is given, and can change much with that order. The plasma energy and colour can be far off if the moments are false. Correlation, which makes the electrons of a narrow f band heavier, is left out, so the real plasma energies are probably lower. The 4f electrons of Sm are held in the core, so every transition from or to them is missing. r²SCAN misplaces the f levels of Ce, so the transitions from or to them are unreliable.", "The remaining notes are on the crystal's structure and ground state.", "The magnetic order is undecided, since the lowest states are too close to rank with confidence."]}, "run_times": {"this_property": ["Our DFT code, r²SCAN single point with independent-particle optics (8 atoms, 2,000 k-points, 74 empty bands, k·p interpolation between the k-points, spin-polarised): 72 min on 16 vCPUs (Intel Xeon)."]}}